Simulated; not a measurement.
{"formula": "Ag2CdSnS4", "space_group": "Pm", "property": "lattice thermal conductivity", "of": {"temperature_K": 300}, "method": {"name": "the phonons' Boltzmann equation with three-phonon, four-phonon and isotope scattering but none by electrons, and wave-like tunnelling between branches, on forces from r²SCAN+rVV10", "program": "The DFT code, phono3py 4.13 and FourPhonon 1.3, with our own scripts for the force constants", "known_error": "In our tests near 300 K, some in PBEsol, crystals that were too anharmonic for this method or had imaginary modes came out at 0.3 to 4 times the measured value."}, "notes": ["The crystal is taken as perfectly ordered, and any mixing of its elements on one kind of site, as in a solid solution, would usually lower the conductivity, and greatly if their masses differ widely.", "An element's sites are numbered in the order in which the structure lists them.", "The supercells' electrons are smeared by 0.2 eV, which weakens any anomaly that comes from the Fermi surface.", "Wavevectors q are in the reciprocal axes of the conventional cell.", "The values leave out spin–orbit coupling.", "The remaining notes are on the crystal's structure and ground state.", "r²SCAN+rVV10 puts Cu's and Ag's filled d levels too high, so such a compound's gap is typically 0.6 to 1.1 eV too narrow, and can close."], "caution": "Some of these results are doubtful; see the notes after them.", "structure": {"cell": {"a": 6.756, "b": 3.995, "c": 7.219, "beta": 90.7}, "sites": [["Ag", "1a", 0, 0, 0], ["Ag", "1a", 0.491, 0, 0.6425], ["Cd", "1b", 0.031, 0.5, 0.5037], ["Sn", "1b", 0.5033, 0.5, 0.1746], ["S", "1a", 0.1285, 0, 0.6801], ["S", "1a", 0.626, 0, -0.0035], ["S", "1b", 0.1512, 0.5, 0.17], ["S", "1b", 0.6471, 0.5, 0.4773]], "relaxed_in": "r²SCAN+rVV10", "starting_structure": "a calculated one from the Materials Project"}, "values": {"conductivity_W_per_m_K": null}, "ground_state": {"method": "r²SCAN+rVV10", "program": "dft", "energy_above_hull_meV_per_atom": 74, "magnetic_order": "none"}, "notes_on_the_results": {"notes": ["The conductivity isn't settled, since at 300 K the calculated widths of its phonons are on average 9.0% of their frequencies, and we trust this perturbation theory only up to 8%. Without four-phonon scattering, whose calculated rates are unsure once they are so high, the mean width would be 3.9%. The fitted force constants give no imaginary phonon.", "The solution itself came to 0.45 W/(m K), as a mean over directions. That and the figures below may be far off, and count as no values. In our tests, crystals that were too anharmonic mostly came out at 0.4 to 0.9 times their measured conductivities, but CuI at 4 times. The force constants were fitted to the forces in 178 randomly displaced supercells, without the long-range forces of Born charges, which need a gap.", "By direction, the solution came to 0.35 W/(m K) along a, 0.73 along b and 0.26 along c.", "In r²SCAN+rVV10 the crystal has no gap, or one of under 0.1 eV. Heat that electrons carry, which is most of a good metal's, is left out, and so is their scattering of phonons. In our test, InAs, InSb and black phosphorus, whose calculated gaps are under 0.1 eV, came within 13% of their measured conductivities. Cu, TiC and θ-TaN came within 15% of the lattice's part in published calculations that have that scattering, but W was 4 times as high. Al was about 2 to 3.5 times as high as published even without it. TiN, HfN, TaC and NbC, which were checked for their high values, were 4 to 9 times as high as published lattice parts.", "The heat capacity is 1.58 MJ/(m³ K). In displacements as large as classical thermal motion's, the cubic forces are 25% of the harmonic ones. The strongest bonds set that figure, which says little of a loosely held atom. Over all the modes, most of which carry little heat, the phonons' widths are on average 9.0% of their frequencies, and would be 3.9% without four-phonon scattering. Four-phonon collisions make 42% of the scattering of those that carry the heat.", "Half of the heat is carried by phonons below 43 cm⁻¹, and nine tenths below 182, in a spectrum that reaches 365 and whose widest gap runs from 134 to 173. Half is carried by free paths of over 2.5 nm, in modes that hold 3.0% of the heat capacity. Half is carried by phonons that are faster than 1.3 km/s, and half by those that live longer than 1.6 ps. These medians follow whichever modes still carry the heat, so more scattering can raise them. Those figures are of the mean over directions. In the worst one, half of the heat is carried by modes that hold 0.40% of the heat capacity, and the carriers' velocities have a median component that way of 0.84 km/s, and their lifetimes a median of 3.2 ps. In the best, those are 2.5%, 1.4 km/s and 1.4 ps.", "By frequency, in steps of 25 cm⁻¹ from zero, the shares of the heat are 32, 22, 16, 11, 8, 1, 0, 2, 3 and 1%, with 4% above 250. By branch, counted from the lowest at each wavevector, the first 6 carry 14, 18, 5, 6, 6 and 4%, and the other 18 together 48%.", "These are the 8 modes with the largest shares of the heat on this mesh of 1,377 wavevectors, each with its number of equivalent wavevectors, its frequency, speed and lifetime, and their joint share: branch 2 at q = (0, 1/17, 0), ×2, 6 cm⁻¹, 1.4 km/s, 60 ps, 2.1%; branch 2 at q = (0, 0, 1/9), ×2, 8 cm⁻¹, 1.6 km/s, 44 ps, 2.0%; branch 1 at q = (1/9, 1/17, 0), ×4, 10 cm⁻¹, 1.4 km/s, 25 ps, 1.6%; branch 1 at q = (0, 1/17, 0), ×2, 6 cm⁻¹, 1.3 km/s, 53 ps, 1.6%; branch 2 at q = (1/9, 0, 0), ×2, 8 cm⁻¹, 1.5 km/s, 30 ps, 1.3%; branch 1 at q = (1/9, 0, 0), ×2, 7 cm⁻¹, 1.2 km/s, 33 ps, 1.0%; branch 2 at q = (1/9, 1/17, 0), ×4, 13 cm⁻¹, 1.5 km/s, 12 ps, 0.9%; branch 1 at q = (0, 1/17, 1/9), ×4, 9 cm⁻¹, 1.4 km/s, 12 ps, 0.8%. The modes nearest Γ also stand for the longer waves that the mesh misses, so their shares, and those of the lowest frequencies, depend on the mesh. The four-phonon rates are sampled at random, so the lifetime and share of a mode that is scattered mostly that way can be far off.", "It would be 90% higher without four-phonon scattering, the same with one isotope of each element, and 1% lower by relaxation times, which treat every collision as resisting the flow. The rise without four-phonon scattering is more than those collisions' share suggests, partly since it rests on modes with little other scattering, which are sampled coarsely. Tunnelling between modes gives 31% of it, or 0.14 W/(m K), which is left out of the shares of the heat above. Our own correction for the longest sound waves, which phono3py's mesh samples poorly, gives 5% of the conductivity. In grains of 100 nm, whose walls scatter every phonon, it is 0.42 W/(m K), or 93% as much. That includes 0.14 W/(m K) of tunnelling, which was calculated again with the walls' scattering added to the modes' widths. Of the heat in those grains, tunnelling aside, half is carried below 49 cm⁻¹ and nine tenths below 190, and the lowest three branches carry 33%. With tunnelling, the conductivity within such a grain is 0.33 W/(m K) along a, 0.69 along b and 0.24 along c. Tunnelling isn't calculated again for the mean values without four-phonon scattering and with one isotope of each element, but is held at 0.14 W/(m K).", "By the fitted force constants, the lowest optical mode at Γ is 15 cm⁻¹, moving the atoms mostly along b, with 56% of its kinetic energy on Cd, 27% on Ag (19% on Ag1) and 17% on S (13% on S1); and the lowest mode of the waves that double the cell, at q = (0, 0, 1/2), is 15 cm⁻¹, moving the atoms mostly along b, with 59% of its kinetic energy on Cd, 19% on S (15% on S1) and 12% on Ag (12% on Ag1). Under 40 cm⁻¹ the fit can be off by tens of cm⁻¹, and can hide a weak instability. A mode can be low because its atoms are heavy, so these shares needn't show which atom is held most loosely.", "At 300 K its phonons are strongly damped. Heat then also shifts their frequencies, which is left out, and can change the value by a third or more.", "A separate calculation of its harmonic spectrum, by frozen waves, found no imaginary mode at its own wavevectors.", "The remaining notes are on the crystal's structure and ground state.", "Another structure of this formula, one from OQMD in space group Pc, lies 68 meV per atom below the crystal."]}, "run_times": {"this_property": ["Drawing of randomly displaced supercells: 1 s on 4 vCPUs (Intel Xeon).", "r²SCAN+rVV10 single point, 182 runs: from 12 s (24 atoms, 36 k-points) to 45 s (40 atoms, 4×4×4 k-mesh) on 16 vCPUs (AMD EPYC), summing to 61 min.", "phono3py and FourPhonon, phonon Boltzmann transport with three-phonon scattering and randomly sampled four-phonon processes, after a fit of force constants to given forces (8 atoms, 1,377 three-phonon q-points): 7.7 min on 16 vCPUs (Intel Xeon).", "Together these used 18 vCPU-hours."]}}